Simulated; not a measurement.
{"step": "Ni(CH2CHCH2)(Cp)* → Ni(CH2CHCH)(Cp)* + H*", "covered_by": "CH2CHCH2*, 6 in the cell, or 5.2 a nm²", "abbreviations": {"Cp": "cyclopentadienyl, C5H5"}, "face": "NiSi₂(111)", "about": "Part of a network of reactions for the thermal atomic layer deposition of NiSi2 on itself. The slab was cut from the crystal at rev-vdW-DF2's lattice (a = 5.437 Å), and is 10.9 Å thick, with its lowest 50% of atoms held and Si outermost. In rev-vdW-DF2 it had the lowest surface energy of 18 endings of 9 low-index faces that aren't polar, each in its smallest cell, at chemical potentials midway between those of the film's equilibria with its two neighbouring solids. In rev-vdW-DF2's tests of this slab with Cl, CO and an adatom, a finer k-mesh than the energies' moved an energy of adsorption by up to 0.02 eV (2.5%), a wider cell (where the site was the same) by 0.009 eV (1.1%), and more held layers by 0.01 eV (1.2%), where the percentages are of those energies' mean size.", "method": "Plane-wave PAW DFT in our DFT code. rev-vdW-DF2 made the structures and vibrations, from starts that learned potentials proposed, and r²SCAN+rVV10, optB88-vdW and RPBE are single points on those structures. optB88-vdW is close kin to rev-vdW-DF2, so their agreement shows little. RPBE has no dispersion, so it binds large fragments too weakly, to the slab and to each other. A star marks what is adsorbed. Energies are electronic, with no zero-point energy unless they say so. PET-MAD ran with D3 dispersion. The slab is Ni36Si72, with its lowest 54 atoms held, in a cell of 1.15 nm² by 32.5 Å, with a dipole correction. Its k-mesh is 2×2 shifted for structures and 3×3 shifted for energies, which are extrapolated from a Gaussian smearing of 0.2 eV. Each energy had a search for lower electronic states. rev-vdW-DF2's also tested for a magnet, and the other methods have spin only where it found one. In a bond or a structure the slab's atoms are marked (s) and the layer's (l), and z is from the slab's highest atom under the layer alone. Atoms count as bonded within 1.22 times the sum of their covalent radii plus 0.1 Å, and hollows of different stacking aren't told apart. Wavenumbers are with the slab held still, so by the reduced mass the stretch of a bond to one of its atoms is too low, by up to about half where that atom is much the lighter. The layer is held still too, so the stretch of a heavy atom's bond to one of its light atoms can be several times too low. The layer's copies are spectators, and whatever the equation names is added to them. Every structure has that same count, which stay whole on the slab but are arranged anew, and its energy is taken against the layer alone, as its own search arranged it, which needn't be the lowest way. What is added can squeeze the spectators into the rest of a small cell, which can cost more than on a wide face at this coverage. Only a metal atom that is added, bare or in a complex, may bond to spectators, and not if one of its ligands is their like. Any other bond to one counts as another species, and so as another step. Whether such a layer would form, or last at a process's temperature, isn't tested here. Each reactant and product is at its lowest found, in a cell of its own with the whole layer. But Ni(CH2CHCH2)(Cp)* was sought by landing the free molecule, so a lower form may lie behind a barrier. A path may pass through such a form, and the values still count from the given one.", "the_layer_alone_in_rev-vdW-DF2": {"copies_by_their_bonds": {"C to 1 Si": 4, "C to 1 Si (×3)": 2}, "it_rebuilds_the_face": "It moves atoms of the slab by up to about 0.9 Å."}, "search": "The learned potential PET-MAD began 18 scans and 40 guesses with the bonds half made, tried tops in 64 further arrangements of the spectators, and refined the lowest. DFT tried 2 of its lowest paths, and a lower one may exist. Moves between sites, of the spectators too, are taken to be faster than the step.", "known_errors": ["Against 15 barriers of small molecules on Ru, Rh, Ir and NiAl, derived from measurements (three are those of functionals that match molecular beams, one of them RPBE), the mean absolute error was 0.41 eV (46% of the mean size) in rev-vdW-DF2, 0.50 (55%) in r²SCAN+rVV10, 0.35 (39%) in optB88-vdW and 0.16 (18%) in RPBE. On average rev-vdW-DF2 put the 7 from the gas 0.56 eV (77%) too low, the 5 splittings on the surface 0.29 eV (31%) too low and the 3 recombinations 0.28 eV (22%) too high. In rev-vdW-DF2, 29 differences between them of over 0.2 eV (0.87 on average) were 58% off, and 86% had the right sign. So rev-vdW-DF2 missed our pass mark (0.2 eV and 25%, with differences under 50% off and 85% right in sign). RPBE met it. Trends between faces are barely tested. No measured case had a halogen, a precursor or a large ligand, or was on Mo or a silicide.", "In all 26 whole reactions that were checked against tabulated enthalpies (of metal halides, carbonyls and RuO₄), all four methods put the way from the gaseous precursor to the film too far uphill, by a mean 1.6 to 1.9 eV a molecule (47% to 57% of the mean size). Their spread doesn't show this error, and how it's shared among the steps is unknown.", "That check is of clean faces. Among spectators only two values were checked, water's binding among O on Ru and CO's barrier to burning among O on Rh (with 0.44 of a layer, against the measured 0.5), and the mean absolute error was 0.18 eV (20% of the mean size) in rev-vdW-DF2, 0.33 (37%) in r²SCAN+rVV10, 0.18 (21%) in optB88-vdW and 0.27 (30%) in RPBE. These are too few for a pass.", "A lower arrangement may exist. A fragment that is no step's reactant has seldom had such a start.", "Of 161 random states and tops on covered faces, a search twice as long from another seed found one lower by over 0.1 eV for 29 (18%), by 1.12 eV at most, and only a higher one for 25. It found one for 1 of the 2 that had none.", "In 14 random cases with no spin in the narrower cells, VASP's r²SCAN+rVV10 gave the saddles' heights over their two ends within 0.008 eV of this program's on average (1.0% of their mean size), and 0.04 eV at worst."], "outcome": "The top is a saddle that was converged on DFT's forces, with a negative curvature along its mode. DFT relaxations from its two sides gave the structures before and after it. Those could stop at 0.05 eV/Å, so either may be a shelf and no true minimum.", "top_above_the_reactants_eV": {"covered": {"r²SCAN+rVV10": 1.8, "optB88-vdW": 2.03, "RPBE": 2.91}, "clean": {"rev-vdW-DF2": 1.29, "r²SCAN+rVV10": 1.35, "optB88-vdW": 1.36, "RPBE": 1.41}}, "top_above_the_free_molecule_eV": {"covered": {"r²SCAN+rVV10": 1.16, "optB88-vdW": 1.23, "RPBE": 3.36, "signs": "agree"}, "clean": {"rev-vdW-DF2": -0.43, "r²SCAN+rVV10": -0.59, "optB88-vdW": -0.48, "RPBE": 0.96}}, "rise_of_the_top_from_the_clean_face_eV": {"r²SCAN+rVV10": 1.74, "optB88-vdW": 1.71, "RPBE": 2.4, "signs": "agree"}, "rates": {"about": "By transition-state theory, at kT/h over the highest in free energy of the top and the two sides, with no tunnelling, diffusion or count of equivalent paths. Where two fragments meet, a constant is per site, and is to be multiplied by both coverages. The adsorbate's atoms vibrate harmonically on a rigid slab, with imaginary modes and those under 50 cm⁻¹ raised to that, which understates the entropy of what is loosely bound. They leave out the layer's own vibrations and the entropy of its arrangements. The products apart have no energy here, so no rise to them is counted.", "°C": [200, 300, 400], "forward": {"rev-vdW-DF2_zero_point_change_to_the_top_eV": -0.2, "rev-vdW-DF2_prefactor_over_the_top_at_300_°C_per_s": "7.8e+11", "log10_rate_constant_per_s": {"rev-vdW-DF2": [-6.9, -3.6, -1.2], "r²SCAN+rVV10": [-5.2, -2.1, 0.0], "optB88-vdW": [-7.7, -4.2, -1.8], "RPBE": [-17.0, -11.9, -8.3], "range": [11.8, 9.8, 8.3], "range_without_RPBE": [2.5, 2.1, 1.8]}}, "from_the_gas": {"about": "Of an ideal gas that is trapped at every collision, and then either leaves or takes this step, on 15 sites a nm². It assumes a free way to where the path begins, which may be a ready hole in the layer, so the real chance may be orders of magnitude lower.", "collisions_per_site_and_s_at_10_Pa": [6300.0, 5700.0, 5300.0], "log10_chance_per_collision_if_the_way_in_is_free": {"rev-vdW-DF2": [-18.4, -15.9, -14.2], "r²SCAN+rVV10": [-15.9, -13.9, -12.4], "optB88-vdW": [-16.8, -14.6, -13.0], "RPBE": [-39.4, -33.3, -28.9], "range": [23.5, 19.4, 16.5], "range_without_RPBE": [2.5, 2.0, 1.8]}}}, "in_rev-vdW-DF2": {"apart": {"Ni(CH2CHCH2)(Cp)*": "it lies clear of the slab", "H*": "H to 1 Si"}, "along_the_path": {"before": {"eV_against_the_top_on_the_structures_mesh": -1.22, "parting_C7–H8_Å": 1.1, "bonded": "C to 1 Si"}, "top": {"eV_against_the_top_on_the_structures_mesh": 0.0, "parting_C7–H8_Å": 1.67, "bonded": "C to 1 Si; H to 1 Ni"}, "after": {"eV_against_the_top_on_the_structures_mesh": -0.52, "parting_C7–H8_Å": 2.9, "bonded": "C to 1 Si; H to 1 Ni and 1 Si"}}, "at_the_top": {"bonds_to_the_slab_Å": {"C7–Si(s)": [1.89], "H8–Ni(s)": [1.66]}, "own_bonds_Å": {"Ni1–C2": 1.91, "Ni1–C5": 2.05, "C2–C5": 1.44, "C5–C7": 1.43, "Ni1–C10": 2.15, "Ni1–C12": 2.13, "C10–C12": 1.44, "Ni1–C14": 2.09, "C12–C14": 1.42, "Ni1–C16": 2.07, "C14–C16": 1.44, "Ni1–C18": 2.16, "C10–C18": 1.42, "C16–C18": 1.43}, "bader_charge_e": -0.75, "bader_charges_e": {"Ni1": 0.52, "C2": -0.13, "C5": -0.1, "C7": -0.73, "C10": -0.13, "C12": -0.12, "C14": -0.11, "C16": -0.11, "C18": -0.1}, "work_function_eV": {"the_layer_alone": 3.99, "with_it": 3.99}, "moment_of_the_cell_μB": 0.33, "wavenumbers_cm-1": "837i 53 56 64 75 84 114 130 223 246 266 288 324 367 422 524 557 570 581 618 723 750 770 793 807 812 831 862 866 877 927 967 977 999 1032 1033 1071 1109 1117 1193 1201 1237 1322 1325 1380 1391 1418 1433 2989 3034 3051 3074 3127 3130 3139 3147 3163", "to_the_nearest_spectators_Å": ["H9–H(l) 1.75", "H8–H(l) 2.11", "H6–H(l) 2.24"]}}, "notes": ["Ni(CH2CHCH2)(Cp)* is bound differently on the clean face (Ni to 1 Si; C to 1 Si), so the two faces' values are of unlike states.", "The two faces' tops are bound in unlike ways, so their difference includes a change of path.", "In RPBE the reactant lies above the free molecule at this structure, so barriers and rates from that state mean little there."], "doubts": ["Some of these results are doubtful; see the notes after them."], "notes_on_the_results": {"doubts": ["Ni(CH2CHCH2)(Cp)*, with the layer, moves an atom of the slab by about 1.09 Å, so it doesn't simply lie on the face as that was cut.", "H*, with the layer, moves an atom of the slab by about 1.35 Å, so it doesn't simply lie on the face as that was cut.", "The top, with the layer, moves an atom of the slab by about 1.21 Å, so it doesn't simply lie on the face as that was cut."]}, "run_times": ["a search for a fragment's layers with the learned potential PET-MAD (196 atoms): 9,263 s on 16 vCPUs (AMD EPYC).", "anneals by molecular dynamics, and relaxations with a learned potential, and not DFT (156 atoms): 119 s on one shared H100.", "relaxations with a learned potential, and not DFT (156 atoms): 1 s on one shared H100.", "rev-vdW-DF2 relaxation of a slab in our DFT code, 5 runs (156 atoms): 142 to 388 s each on 16 vCPUs (AMD EPYC).", "rev-vdW-DF2 single point on a slab in our DFT code, with a search for lower electronic states, 3 runs (156 atoms): 42 to 478 s each on 16 vCPUs (AMD EPYC).", "a search for a fragment's poses with the learned potential PET-MAD (127 atoms): 819 s on 16 vCPUs (AMD EPYC).", "a search for a step's saddles with the learned potential PET-MAD, 2 runs (127 to 175 atoms): 2,394 to 5,422 s each on 16 vCPUs (AMD EPYC, Intel Xeon).", "a search for a fragment's poses among spectators with the learned potential PET-MAD (175 atoms): 4,432 s on 16 vCPUs (Intel Xeon).", "rev-vdW-DF2 search for a saddle and its ends in our DFT code, with the learned potential PET-MAD choosing the steps (175 atoms): 4,231 s on 16 vCPUs (Intel Xeon).", "r²SCAN+rVV10 single point on a slab in our DFT code, with a search for lower electronic states (156 atoms): 789 s on 16 vCPUs (Intel Xeon).", "optB88-vdW single point on a slab in our DFT code, with a search for lower electronic states (156 atoms): 112 s on 16 vCPUs (Intel Xeon).", "RPBE single point on a slab in our DFT code, with a search for lower electronic states (156 atoms): 71 s on 16 vCPUs (AMD EPYC).", "rev-vdW-DF2 single point on a slab in our DFT code, with a search for lower electronic states (175 atoms): 1,029 s on 32 vCPUs (Intel Xeon).", "r²SCAN+rVV10 single point on a slab in our DFT code, with a search for lower electronic states (175 atoms): 373 s on 32 vCPUs (AMD EPYC).", "optB88-vdW single point on a slab in our DFT code, with a search for lower electronic states (175 atoms): 815 s on 32 vCPUs (Intel Xeon).", "RPBE single point on a slab in our DFT code, with a search for lower electronic states (175 atoms): 290 s on 32 vCPUs (Intel Xeon).", "rev-vdW-DF2 force constants of an adsorbate by finite differences in our DFT code, 4 runs (175 atoms): 1,771 to 2,707 s each on 16 vCPUs (Intel Xeon)."]}